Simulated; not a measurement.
{"formula": "Sc2TiPtN", "space_group": "P4/mmm", "property": "relaxed structure and formation energy", "method": {"name": "r²SCAN", "program": "dft", "known_error": "On compounds other than oxides and halides in our tests, it missed measured formation enthalpies by 0.06 eV per atom and volumes by 1.6% on average. Its competing phases and elements may have used any of our builds. Put on one zero, their energies agreed within 0.13 meV per atom in nine of ten, but about one magnetic run in fifty ended in another state."}, "notes": ["A learned potential took the relaxation's first steps, and DFT finished it. No distortion of lower symmetry was looked for, except any that an order of spins or orbitals brings, so the crystal may be unstable against one.", "The values with spin–orbit coupling rest on a further run, with no atom moved and the spins started along c. All the others leave it out.", "The hull is built from a list of measured and predicted phases of these elements, in the same method. Most of those were relaxed by a learned potential and then loosely by DFT, which in a few left the potential's cell as it was.", "In our tests the cohesive energies of 22 transition metals missed by 0.4 eV per atom on average, and a compound carries its elements' errors in proportion.", "The states at the Fermi level are averaged over about 0.1 eV.", "The formation energy is relative to hcp Sc (ferromagnetic in r²SCAN, unlike the real metal; the moments lower that metal by about 40 meV per Sc atom), ω-Ti (lower in r²SCAN than its usual form), fcc Pt and N₂ molecules.", "Our list of phases has no other structure of this formula, so none was compared."], "caution": "Some of these results are doubtful; see the notes after them.", "structure": {"cell": {"a": 4.389, "c": 4.012}, "sites": [["Sc", "2e", 0, 0.5, 0.5], ["Ti", "1a", 0, 0, 0], ["Pt", "1c", 0.5, 0.5, 0], ["N", "1b", 0, 0, 0.5]], "relaxed_in": "r²SCAN", "before_relaxation": {"source": "a calculated one from the Alexandria database", "space_group": "P4/mmm", "cell": {"a": 4.404, "c": 4.038}, "sites": [["Sc", "2e", 0, 0.5, 0.5], ["Ti", "1a", 0, 0, 0], ["Pt", "1c", 0.5, 0.5, 0], ["N", "1b", 0, 0, 0.5]]}}, "values": {"formation_energy_eV_per_atom": -1.365, "energy_above_hull_meV_per_atom": 105, "cohesive_energy_eV_per_atom": 6.01, "band_gap_eV": 0.0, "states_at_fermi_level_per_eV_per_atom": 0.52, "unenhanced_sommerfeld_coefficient_mJ_per_K2_per_mol_of_atoms": 1.23, "density_g_per_cm3": 7.45, "volume_Å3_per_atom": 15.46, "magnetic_order": "antiferromagnetic", "kind_of_order_is_decided_in_this_method": true, "net_moment_μB_per_formula_unit": 0.0, "formation_energy_with_spin_orbit_eV_per_atom": -1.364, "band_gap_with_spin_orbit_eV": 0.0, "states_at_fermi_level_with_spin_orbit_per_eV_per_atom": 0.6, "dimensions_of_bonding": 3, "is_polar": false, "nearest_neighbours_Å": {"Ti–N": 2.01, "Sc–N": 2.19, "Sc–Pt": 2.97}, "neighbours": {"Sc": "2 N at 2.19 Å (180° apart), 4 Ti at 2.97 Å, 4 Pt at 2.97 Å and 4 Sc at 3.10 Å", "Ti": "2 N at 2.01 Å (180° apart), 8 Sc at 2.97 Å and 4 Pt at 3.10 Å", "Pt": "8 Sc at 2.97 Å and 4 Ti at 3.10 Å [cuboctahedron]", "N": "2 Ti at 2.01 Å and 4 Sc at 2.19 Å [NTi₂Sc₄ octahedron]"}, "lowest_mixture_of_other_formulas": [{"formula": "ScTi2PtN", "space_group": "I4/mcm", "share_of_atoms": 0.5, "formation_energy_eV_per_atom": -1.44, "structure_is_from": "our own calculations"}, {"formula": "Sc2Pt", "space_group": "Pnma", "share_of_atoms": 0.3, "formation_energy_eV_per_atom": -1.047, "structure_is_from": "the Materials Project"}, {"formula": "ScN", "space_group": "Fm-3m", "share_of_atoms": 0.2, "formation_energy_eV_per_atom": -2.18, "structure_is_from": "the Materials Project"}], "energy_above_that_mixture_meV_per_atom": 105}, "notes_on_the_results": {"notes": ["Only some starts reach its moments, and DFT often gives such a metal moments that the real one lacks, so this one's may not be real."]}, "run_times": {"relaxation_and_ground_state": ["The learned potential PET-MAD, first guess at the structure, which DFT may not use (5 atoms): 14 s on 4 vCPUs (AMD EPYC).", "r²SCAN single point, 20 runs: from 8 s (5 atoms, 108 k-points, spin-polarised) to 35 s (10 atoms, 192 k-points, spin-polarised, light settings) on 4 vCPUs (Intel Xeon), summing to 5.9 min.", "r²SCAN single point, 2 runs (10 atoms, spin-polarised): 13 s (192 k-points, light settings) and 24 s (576 k-points) on 16 vCPUs (Intel Xeon).", "r²SCAN relaxation, 5 runs (5 atoms): from 13 s (490 k-points, spin-polarised, 5 steps) to 37 s (490 k-points, spin-polarised, 6 steps) on 4 vCPUs, summing to 2.1 min.", "r²SCAN relaxation (10 atoms, 576 k-points, spin-polarised, 4 steps): 42 s on 16 vCPUs (Intel Xeon).", "r²SCAN single point with band energies (10 atoms, 576 k-points, bands at 264 k-points, spin-polarised): 46 s on 16 vCPUs (Intel Xeon).", "r²SCAN single point with density of states (10 atoms, 120 k-points, 960-point k-mesh for the density of states, spin-polarised): 22 s on 16 vCPUs (Intel Xeon).", "r²SCAN+SOC single point with density of states (10 atoms, 120 k-points, 960-point k-mesh for the density of states): 58 s on 16 vCPUs (Intel Xeon).", "Together these used 88 vCPU-minutes."]}}